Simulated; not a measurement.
{"formula": "MgGaCrO4", "space_group": "P4_122", "property": "Bader charges", "method": {"name": "r²SCAN+U (U = 1 eV on Cr), with Bader's analysis of the density", "program": "our DFT code", "known_error": "In our tests on over 100 crystals, our DFT code's and VASP's mean charges of an element differed by 0.01 e in the median, and by about 0.3 e at most, in perchlorates, where our DFT code's match a calculation with all the electrons."}, "notes": ["Sites are numbered by element in the order of the structure's list, and are given only where an element's atoms differ by 0.05 e or more.", "A Bader charge is not an oxidation state: in a salt it's usually smaller, and in an alloy it also counts how the atoms share the space.", "Our own script averages the atoms' charges, and gives any maximum of the density on a bond between two like atoms of a non-metal or metalloid to those atoms.", "The remaining notes are on the crystal's structure and ground state.", "In our tests on oxides, the gap in r²SCAN with a U missed measured ones by 0.5 eV on average, and was about as often too wide as too narrow.", "r²SCAN+U can choose the wrong magnetic order, or give one to a crystal that really has none."], "structure": {"cell": {"a": 5.855, "c": 8.26}, "sites": [["Mg", "4a", 0, 0.2472, 0], ["Ga", "4c", 0.2501, 0.2501, 0.375], ["Cr", "4b", 0.5, 0.2489, 0], ["O", "8d", 0.0127, 0.2578, 0.7511], ["O", "8d", 0.2566, 0.4898, 0.9912]], "relaxed_in": "r²SCAN+U (U = 1 eV on Cr)", "starting_structure": "a calculated one from the Open Quantum Materials Database"}, "values": {"mean_charges_e": {"Mg": 1.75, "Ga": 1.94, "Cr": 1.86, "O": -1.39}, "charges_of_unlike_sites_e": {"O1": -1.43, "O2": -1.35}, "mean_basin_volumes_Å3": {"Mg": 4.4, "Ga": 8.8, "Cr": 7.5, "O": 12.5}}, "ground_state": {"method": "r²SCAN+U", "program": "our DFT code", "energy_above_hull_meV_per_atom": 0, "magnetic_order": "antiferromagnetic"}, "run_times": {"this_property": ["Our DFT code, r²SCAN+U single point with Bader charges (56 atoms, 96 k-points, spin-polarised): 1.8 min on 16 vCPUs (AMD EPYC)."]}}